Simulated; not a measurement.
{"formula": "La3RhSn5", "space_group": "P-62m", "property": "orbital make-up of the electronic states", "method": {"name": "r²SCAN, with Löwdin's projections of the states", "program": "our DFT code", "known_error": "In our tests on 61 crystals, our DFT code and VASP agreed within 0.05 eV on a centre and 1 point on a share nine times in ten, but another choice of orbitals often changes a share by 10 to 60% of itself, and typically moves a centre by 0.1 eV, or by 0.3 for an early metal's d and 0.7 for a metal's p."}, "notes": ["Our DFT code projects the states on free atoms' orbitals, made orthogonal by Löwdin's method, and our own script averages over energy, so counts and shares are approximate.", "A shell's centre is the mean energy of the middle 80% of its filled states, over all its element's atoms, and its marks are the means around their 10% and 90% points. Its count includes its share of the bonds, so a formally empty shell has one too.", "Energies are from the Fermi level, and states are counted down to −12 eV, or −17 for La 5d, Sn 5s and Sn 5p. A shell may have gaps between its marks, so its centre is a mean and needn't be a level. Weight in a distant band can pull a mark far out, and the centre too.", "Densities of states are of both spins, and are converged to about 5%, except beside narrow peaks and in dips. Those at the Fermi level are averaged over about 0.1 eV, so beside a steep edge they take in its tail.", "The rest of the states lies in shells that aren't named, such as most elements' outer s, or in no orbital, as between the atoms. Most metals' empty p shells aren't projected on, so their neighbours' counts and shares take in part of that weight.", "The d shell of La is wide enough to take in part of the neighbours' states, so its weight in the filled states and at the Fermi level can be too high.", "The f shell of La is empty in the free atom, so its count is mixed in from other states, and its weight in the filled states and at the Fermi level depends much on the projection.", "These states are calculated without spin–orbit coupling, which would split Sn 5p."], "structure": {"cell": {"a": 7.927, "c": 4.55}, "sites": [["La", "3f", 0.3825, 0, 0], ["Rh", "1a", 0, 0, 0], ["Sn", "2d", "1/3", "2/3", 0.5], ["Sn", "3g", 0.7719, 0, 0.5]], "relaxed_in": "r²SCAN", "starting_structure": "a calculated one from the Alexandria database"}, "values": {"filled_shells": {"La 5d": {"electrons_per_atom": 2.2, "centre_eV": -2.35, "lower_mark_eV": -7.0, "upper_mark_eV": -0.3}, "La 4f": {"electrons_per_atom": 0.2, "centre_eV": -1.65, "lower_mark_eV": -4.4, "upper_mark_eV": -0.2}, "Rh 4d": {"electrons_per_atom": 8.4, "centre_eV": -2.48, "lower_mark_eV": -3.7, "upper_mark_eV": -1.1}, "Sn 5s": {"electrons_per_atom": 1.4, "centre_eV": -7.39, "lower_mark_eV": -9.5, "upper_mark_eV": -2.9}, "Sn 5p": {"electrons_per_atom": 2.6, "centre_eV": -2.73, "lower_mark_eV": -6.2, "upper_mark_eV": -0.9}}, "states_at_the_fermi_level_per_eV_per_atom": 0.73, "mean_states_per_eV_per_atom_in_ranges_from_the_fermi_level": {"−1.5 to 0 eV": 0.54, "−0.3 to 0 eV": 0.64, "0 to 0.3 eV": 0.66, "0 to 1.5 eV": 0.79}, "shares_at_the_fermi_level_percent": {"La 5d": 36, "Sn 5p": 30, "Rh 4d": 16, "Sn 5s": 8, "La 4f": 5, "the rest": 5}, "states_at_the_fermi_level_per_eV_per_atom_of_its_element": {"La 5d": 0.79, "La 4f": 0.11, "Rh 4d": 1.08, "Sn 5s": 0.1, "Sn 5p": 0.4}}, "ground_state": {"method": "r²SCAN", "program": "our DFT code", "energy_above_hull_meV_per_atom": 70, "magnetic_order": "none"}, "notes_on_the_results": {"notes": ["Within 1.5 eV of the Fermi level the density of states, per eV and atom and averaged over about 0.1 eV, is highest (1.15) at the upper end of that range. Within 1.5 eV of the Fermi level it is lowest (0.28) at −0.90 eV."]}, "run_times": {"this_property": ["Our DFT code, r²SCAN single point with density of states (9 atoms, 200 k-points, 1,500-point k-mesh for the density of states): 30 s on 16 vCPUs (AMD EPYC)."]}}